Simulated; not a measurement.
{"formula": "YScNi2Bi2", "space_group": "Pm", "property": "orbital make-up of the electronic states", "method": {"name": "r²SCAN, with Löwdin's projections of the states", "program": "our DFT code", "known_error": "In our tests on 61 crystals, our DFT code and VASP agreed within 0.05 eV on a centre and 1 point on a share nine times in ten, but another choice of orbitals often changes a share by 10 to 60% of itself, and typically moves a centre by 0.1 eV, or by 0.3 for an early metal's d and 0.7 for a metal's p."}, "notes": ["Our DFT code projects the states on free atoms' orbitals, made orthogonal by Löwdin's method, and our own script averages over energy, so counts and shares are approximate.", "A shell's centre is the mean energy of the middle 80% of its filled states, over all its element's atoms, and its marks are the means around their 10% and 90% points. Its count includes its share of the bonds, so a formally empty shell has one too.", "Energies are from the valence-band top, and states are counted down to −12 eV, or −17 for Y 4d, Sc 3d, Bi 6s and Bi 6p. A shell may have gaps between its marks, so its centre is a mean and needn't be a level. Weight in a distant band can pull a mark far out, and the centre too.", "The shares of the highest filled and the lowest empty state are means over any states that are degenerate with them. Those within 0.3 eV can differ, since a flatter band nearby can outweigh that state.", "The rest of the states lies in shells that aren't named, such as most elements' outer s, or in no orbital, as between the atoms. Most metals' empty p shells aren't projected on, so their neighbours' counts and shares take in part of that weight.", "The d shells of Y and Sc are wide enough to take in part of the neighbours' states, so their weight in the filled states can be too high.", "These states are calculated without spin–orbit coupling, which would split Bi 6p, and could mix or swap the make-up of the band edges.", "The remaining notes are on the crystal's structure and ground state.", "The ground state's band edges weren't searched for again with spin–orbit coupling, so its gap with that may be too wide. The ground state's two gaps alone don't show whether spin–orbit coupling has inverted the bands.", "Without spin–orbit coupling, the gap in r²SCAN of a compound of Pb, Bi or Po can be far wider than the real one, as it is in PbTe and Bi₂Te₃."], "values": {"filled_shells": {"Y 4d": {"electrons_per_atom": 2.3, "centre_eV": -2.66, "lower_mark_eV": null, "upper_mark_eV": -0.8}, "Sc 3d": {"electrons_per_atom": 1.9, "centre_eV": -2.16, "lower_mark_eV": -5.7, "upper_mark_eV": -0.7}, "Ni 3d": {"electrons_per_atom": 9.0, "centre_eV": -1.96, "lower_mark_eV": -3.1, "upper_mark_eV": -1.2}, "Bi 6s": {"electrons_per_atom": 1.6, "centre_eV": -11.64, "lower_mark_eV": -12.1, "upper_mark_eV": -9.7}, "Bi 6p": {"electrons_per_atom": 3.8, "centre_eV": -3.4, "lower_mark_eV": -5.2, "upper_mark_eV": -1.2}}, "shares_within_0.3_eV_of_the_valence_band_top_percent": {"Sc 3d": 35, "Y 4d": 28, "Bi 6p": 19, "Ni 3d": 9, "the rest": 8}, "shares_within_0.3_eV_of_the_conduction_band_bottom_percent": {"Ni 3d": 33, "Y 4d": 24, "Sc 3d": 24, "Bi 6p": 12, "the rest": 6}, "shares_of_the_highest_filled_state_percent": {"Sc 3d": 42, "Y 4d": 34, "Bi 6p": 13, "Ni 3d": 2, "the rest": 9}, "shares_of_the_lowest_empty_state_percent": {"Ni 3d": 39, "Y 4d": 24, "Sc 3d": 21, "Bi 6p": 12, "the rest": 4}}, "structure": {"cell": {"a": 8.964, "b": 4.477, "c": 13.432, "beta": 109.42}, "sites": [["Y", "1a", 0, 0, 0], ["Y", "1a", 0.2501, 0, 0.5003], ["Y", "1a", 0.5013, 0, 0.0019], ["Y", "1b", 0.1252, 0.5, 0.7498], ["Sc", "1a", 0.7477, 0, 0.4982], ["Sc", "1b", 0.3762, 0.5, 0.2517], ["Sc", "1b", 0.6244, 0.5, 0.7483], ["Sc", "1b", 0.8742, 0.5, 0.2504], ["Ni", "1a", 0.1876, 0, 0.8754], ["Ni", "1a", 0.4411, 0, 0.3727], ["Ni", "1a", 0.6862, 0, 0.8698], ["Ni", "1a", 0.9307, 0, 0.3728], ["Ni", "1b", 0.0651, 0.5, 0.1322], ["Ni", "1b", 0.3219, 0.5, 0.6273], ["Ni", "1b", 0.5672, 0.5, 0.1327], ["Ni", "1b", 0.805, 0.5, 0.6206], ["Bi", "1a", 0.1252, 0, 0.2517], ["Bi", "1a", 0.3813, 0, 0.7504], ["Bi", "1a", 0.6266, 0, 0.2532], ["Bi", "1a", 0.8667, 0, 0.7448], ["Bi", "1b", 0.2527, 0.5, 0.0053], ["Bi", "1b", 0.5041, 0.5, 0.4978], ["Bi", "1b", 0.7505, 0.5, 0.0001], ["Bi", "1b", 0.9916, 0.5, 0.4966]], "relaxed_in": "r²SCAN", "starting_structure": "a calculated one from the Open Quantum Materials Database"}, "ground_state": {"method": "r²SCAN", "program": "our DFT code", "energy_above_hull_meV_per_atom": 11, "magnetic_order": "none"}, "notes_on_the_results": {"notes": ["Part of Y 4d lies far down, among the s bands, which pull its lower mark down to −7.8 eV, so that isn't given as a value."]}, "run_times": {"this_property": ["Our DFT code, r²SCAN single point with density of states (24 atoms, 84 k-points, 455-point k-mesh for the density of states): 9.2 min on 16 vCPUs (Intel Xeon)."]}}